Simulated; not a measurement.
{"formula": "BaCuBe2F8", "space_group": "C2/m", "property": "orbital make-up of the electronic states", "method": {"name": "r²SCAN+U (U = 3 eV on Cu), with Löwdin's projections of the states", "program": "our DFT code", "known_error": "In our tests on eleven compounds of Cr to Ni, VASP's U, which acts on other orbitals than our DFT code's, gave the d states 1 to 9 points more of the valence edge, in one made the lowest empty state another band's, and moved the d states' centre up by up to 0.4 eV and the anion's p down by up to 0.6 in the five where those were compared, while another choice of orbitals often changes a share by 10 to 60% of itself."}, "notes": ["Our DFT code projects the states on free atoms' orbitals, made orthogonal by Löwdin's method, and our own script averages over energy, so counts and shares are approximate.", "A shell's centre is the mean energy of the middle 80% of its filled states, over all its element's atoms, and its marks are the means around their 10% and 90% points. Its count includes its share of the bonds, so a formally empty shell has one too.", "What a shell has below the lowest energy that is counted, as in the 2s bands of N, O and F, is left out, so its count can be short.", "Energies are from the valence-band top, and states are counted down to −12 eV, or −17 for Ba 5p. A shell may have gaps between its marks, so its centre is a mean and needn't be a level. Weight in a distant band can pull a mark far out, and the centre too.", "The U lowers the filled states of the shell that it acts on and raises the empty ones, so these figures depend on its size.", "The shares of the highest filled and the lowest empty state are means over any states that are degenerate with them. Those within 0.3 eV can differ, since a flatter band nearby can outweigh that state.", "The rest of the states lies in shells that aren't named, such as most elements' outer s, or in no orbital, as between the atoms. Most metals' empty p shells aren't projected on, so their neighbours' counts and shares take in part of that weight.", "The empty d shell of Ba is projected on for the shares, and not for the counts.", "The d shell of Ba is wide enough to take in part of the neighbours' states, so its weight in the filled states can be too high.", "These states are calculated without spin–orbit coupling, which would split Ba 5p.", "The remaining notes are on the crystal's structure and ground state.", "In our tests on five chlorides and bromides, the gap in r²SCAN with a U was up to 1.5 eV too narrow. We have tested no fluoride, whose gap may be several eV too narrow.", "r²SCAN+U can choose the wrong magnetic order, or give one to a crystal that really has none."], "caution": "The crystal's structure or ground state is in some doubt; see the notes after the results.", "values": {"filled_shells": {"Ba 5p": {"electrons_per_atom": 5.9, "centre_eV": -9.82, "lower_mark_eV": -9.9, "upper_mark_eV": -8.7}, "Cu 3d": {"electrons_per_atom": 9.1, "centre_eV": -2.67, "lower_mark_eV": -5.1, "upper_mark_eV": -0.7}, "F 2p": {"electrons_per_atom": 5.7, "centre_eV": -2.92, "lower_mark_eV": -4.9, "upper_mark_eV": -1.5}}, "shares_within_0.3_eV_of_the_valence_band_top_percent": {"Cu 3d": 62, "F 2p": 35, "the rest": 2}, "shares_within_0.3_eV_of_the_conduction_band_bottom_percent": {"Cu 3d": 81, "F 2p": 14, "the rest": 5}, "shares_of_the_highest_filled_state_percent": {"Cu 3d": 59, "F 2p": 39, "the rest": 2}, "shares_of_the_lowest_empty_state_percent": {"Cu 3d": 81, "F 2p": 13, "Ba 5d": 1, "the rest": 5}, "other_spins_edge_below_the_valence_band_top_eV": 0.58, "other_spins_edge_above_the_conduction_band_bottom_eV": 3.2, "top_and_bottom_have_opposite_spins": false}, "structure": {"cell": {"a": 7.885, "b": 5.318, "c": 7.68, "beta": 97.52}, "sites": [["Ba", "2a", 0, 0, 0], ["Cu", "2c", 0, 0, 0.5], ["Be", "4i", 0.3788, 0, 0.7124], ["F", "4i", 0.2375, 0, 0.5546], ["F", "4i", 0.3158, 0, 0.8975], ["F", "8j", 0.0106, 0.2603, 0.2956]], "relaxed_in": "r²SCAN+U (U = 3 eV on Cu)", "starting_structure": "a calculated one from the Alexandria database"}, "ground_state": {"method": "r²SCAN+U", "program": "our DFT code", "energy_above_hull_meV_per_atom": 37, "magnetic_order": "ferromagnetic", "kind_of_order_is_decided_in_this_method": false}, "notes_on_the_results": {"notes": ["The highest energy at which Ba 5p holds most of the states is −9.68 eV, and the next band begins 3.10 eV above that.", "The remaining notes are on the crystal's structure and ground state.", "The magnetic order is undecided, since the lowest states are too close to rank with confidence.", "The gap depends on the order: in r²SCAN+U and on the same k-points, another state, with opposed spins and no net moment, has a gap that is 0.12 eV wider.", "The electrons with a U may settle in several states, and this is the lowest that a search found in this cell."]}, "run_times": {"this_property": ["Our DFT code, r²SCAN+U single point with density of states, 2 runs (12 atoms, 144 k-points, 1,352-point k-mesh for the density of states, spin-polarised): 53 to 63 s each on 16 vCPUs (Intel Xeon).", "Of these, the runs added for the analysis of the shells (methods run: r²SCAN+U) used 14 vCPU-minutes.", "Of these, the runs added for the analysis of the band edges (methods run: r²SCAN+U) used 17 vCPU-minutes.", "A calculation may also rest on runs that weren't added for it."]}}